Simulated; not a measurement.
{"material": "amorphous SiO₂/largely crystalline HfO₂ with an oxide layer of 75% Tb and 25% Ti", "family": "dipole layers between amorphous silica and largely crystalline hafnia", "design": {"dopant": "Ti", "codopant": "Tb", "share": 75}, "added_cations_1e14_per_cm2": {"Tb": 5.44, "Ti": 1.81}, "method": "Learned potentials made this structure. NEP89 quenched the two films, and PET-MAD relaxed them, and then, with every mass set to 25 u, melted the middle of the stack at 5000 K, held it at 3200 K for 4.5 ps, cooled it to 1400 K in 9 ps and then to 100 K, and relaxed it. r²SCAN in our DFT code at 500 eV (PAW, Γ point, dipole correction) then relaxed it for up to 12 steps, towards 0.12 eV/Å. Atoms tagged 0 stayed where the potentials put them, and those tagged 2 moved as one body. The undoped stacks' and crystalline oxides' values were calculated beforehand in our DFT code, with the same PAW files. A threshold shift is the vacuum step of a blank, which is the same stack with a layer of HfO₂, less this stack's. The learned potential is poor for open 4f shells, so it melted Y in place of Tb, and only the DFT relaxation tells the two apart. There Tb is trivalent, with its 4f electrons held in the core, so their levels are left out of the gap.", "check_against_measurements": "This method missed its check: for six elements, differences between mean shifts were 0.32 V off, where 0.25 was allowed and predicting no change gives 0.44. That supports a large change's direction, and not its size. The other quantities are unchecked. No measured shift was compared for Tb. Measured with Ti alone, in other stacks: about +0.25 V for 1 nm of its oxide (Maeng et al., Applied Physics Letters 96, 082905, 2010).", "limits": "There is no silicon channel, gate metal or fixed charge, and the layer was put at the interface by hand. The potentials have no explicit long-range electrostatics. PET-MAD's energies favour large dipoles more than r²SCAN's do, so it probably exaggerates differences between layers. The slab's free faces can set its gap. The melt's height is fixed by an assumed volume for each oxide, which the added thickness mostly repeats.", "note": "This is one small glass. Its step scatters from glass to glass by 0.6 to 1.2 V, depending on the layer, so only the mean of many is a prediction. A state's shares are as our DFT code divides it among the atoms, and another division would give other shares.", "caution": "Some of these results are doubtful; see the notes after them.", "zero_of_the_shifts": "The blank only adds HfO₂ to HfO₂, which should shift nothing, yet its vacuum step lies 0.26 ± 0.05 V from that of the stack with no layer, for an unknown cause. So the zero of these shifts is unsure by about that much, and those from the blank were mostly more negative than the measured ones. This layer's mean shift is negative from the blank and positive from the stack with no layer, so the calculation doesn't show which way it moves a threshold.", "threshold_shift_of_all_cells_V": {"mean": -0.257, "standard_error": 0.068, "cells": 128, "mean_from_the_stack_with_no_layer": 0.008}, "r2SCAN": {"vacuum_step_hafnia_less_silica_eV": 0.183, "slab_gap_eV": 2.402, "highest_filled_state_shares": {"O": 0.95, "Si": 0.0, "Hf": 0.04, "Tb": 0.01, "Ti": 0.0}, "lowest_empty_state_shares": {"O": 0.47, "Si": 0.53, "Hf": 0.0, "Tb": 0.0, "Ti": 0.0}, "threshold_shift_V": -0.98, "largest_force_left_eV_per_angstrom": 0.08, "dopants": {"Tb": {"effective_coordination_number": 5.41, "oxygen_bond_angstrom": 2.269, "share_of_its_oxygens_on_Si": 0.27, "share_of_its_oxygens_on_Hf": 0.62}, "Ti": {"effective_coordination_number": 4.68, "oxygen_bond_angstrom": 1.888, "share_of_its_oxygens_on_Si": 0.1, "share_of_its_oxygens_on_Hf": 0.6}}, "Si_O_Si_bridges": 44, "oxygens_on_one_Si": 7, "O_O_bonds": 0}, "structure_from_the_learned_potentials": {"cell_angstrom": [10.5, 10.5, 29.0], "elements": "O Si O O Si O O O Si O O O Si Si O O Si O O Si Si Si O O O O O O O Si Si O O Si O Si Si O Si O O O O O O O Si O O Si O Si O Si O Si O O O Si O O O Si O O Si Si O O O O O O Hf O O Hf O Hf O Hf O O Hf O O O O O O Hf O O Hf Hf O O Hf O Hf O O O O O O Hf Hf Hf O Hf O Hf Hf O Hf O O O O Hf O O O Hf Hf O O Hf O O O Hf O O Hf O O O Hf O O O O Tb Tb Ti O O Tb Tb O O O O O Ti O Tb O O Tb O O", "tags": "111010011110011110000000011011011100110100001000111110100110100100001011222122221211212122112121111122112111112221121122112212211222121112221221111111111111111111111", "positions_angstrom": [[2.74, 8.125, 12.198], [9.489, 9.364, 11.954], [5.956, 6.181, 9.02], [5.727, 4.44, 7.252], [4.09, 7.27, 11.734], [9.86, 3.636, 5.852], [4.069, 10.345, 7.59], [7.562, 7.657, 10.317], [0.692, 1.294, 11.859], [6.924, 3.912, 9.671], [3.242, 5.637, 8.897], [3.89, 1.062, 5.248], [5.192, 7.603, 6.036], [6.02, 0.829, 10.736], [1.078, 6.068, 13.049], [1.2, 6.732, 10.422], [1.808, 6.238, 9.08], [2.062, 2.992, 5.601], [9.553, 6.292, 6.01], [6.739, 4.906, 8.409], [4.602, 10.347, 6.045], [10.162, 10.208, 6.478], [0.714, 2.523, 7.788], [4.682, 3.587, 5.164], [3.867, 2.398, 7.506], [8.064, 8.813, 12.576], [3.053, 3.076, 11.487], [0.279, 1.008, 5.68], [9.054, 2.513, 9.323], [8.437, 8.598, 9.308], [3.622, 2.554, 5.887], [0.046, 8.167, 12.254], [4.81, 1.126, 11.75], [6.824, 8.445, 11.557], [6.201, 0.14, 6.213], [4.479, 6.776, 8.88], [1.378, 7.272, 12.043], [0.533, 1.345, 10.238], [4.22, 1.172, 8.532], [3.162, 1.082, 9.714], [7.399, 4.626, 5.276], [4.439, 8.884, 5.338], [8.222, 4.952, 7.723], [5.248, 6.187, 5.241], [5.681, 1.251, 9.196], [1.017, 6.368, 7.717], [5.783, 4.693, 5.659], [9.318, 7.638, 8.346], [7.922, 2.277, 14.3], [7.777, 3.724, 13.534], [2.177, 0.65, 12.083], [3.3, 1.536, 11.289], [10.051, 0.267, 12.49], [8.778, 4.847, 6.176], [6.291, 9.76, 10.833], [7.301, 9.563, 6.715], [8.658, 9.953, 5.937], [0.553, 2.633, 12.722], [3.701, 5.777, 11.994], [10.303, 7.266, 7.101], [7.364, 1.608, 11.084], [10.142, 0.188, 8.032], [4.367, 7.405, 7.406], [7.982, 2.985, 10.497], [7.586, 9.566, 8.318], [0.325, 8.695, 6.447], [10.347, 1.604, 8.799], [0.586, 2.57, 6.172], [8.303, 3.744, 11.923], [6.732, 8.081, 6.313], [9.338, 9.474, 10.332], [4.13, 7.722, 10.111], [8.763, 9.477, 21.822], [5.264, 6.755, 22.021], [1.764, 8.229, 23.407], [6.978, 0.282, 20.287], [3.505, 1.833, 23.831], [0.01, 0.392, 22.301], [5.257, 4.225, 21.824], [0.01, 5.641, 22.308], [8.685, 5.458, 18.257], [5.266, 8.228, 23.411], [3.376, 5.356, 20.19], [6.888, 3.115, 19.36], [7.011, 0.391, 22.308], [1.819, 5.314, 17.975], [7.009, 1.83, 23.836], [7.012, 8.466, 19.212], [0.014, 9.524, 23.774], [1.761, 6.754, 22.019], [5.618, 1.146, 17.79], [5.531, 1.615, 19.676], [1.76, 1.505, 22.015], [8.986, 4.53, 14.387], [8.758, 2.977, 23.412], [1.518, 9.094, 19.673], [3.965, 0.158, 19.984], [8.729, 0.504, 18.21], [5.586, 5.187, 15.538], [3.218, 7.999, 19.918], [1.758, 2.976, 23.408], [7.017, 9.524, 23.784], [1.806, 2.662, 18.106], [4.374, 4.761, 17.525], [3.513, 7.084, 23.831], [10.303, 0.761, 16.197], [3.423, 1.899, 16.004], [5.231, 4.729, 19.53], [0.082, 1.426, 18.304], [3.518, 6.813, 17.887], [0.01, 1.83, 23.832], [3.511, 5.641, 22.306], [8.762, 6.755, 22.02], [2.776, 3.648, 16.468], [1.753, 4.086, 19.627], [8.76, 1.508, 22.018], [8.614, 4.138, 19.757], [0.119, 5.42, 20.051], [3.516, 9.527, 23.782], [0.015, 7.082, 23.835], [10.486, 0.192, 20.156], [8.684, 9.494, 19.585], [5.269, 9.475, 21.826], [5.261, 1.504, 22.022], [10.304, 8.092, 19.827], [8.764, 8.228, 23.408], [7.01, 5.64, 22.309], [10.29, 2.928, 19.667], [1.656, 7.842, 17.925], [3.51, 0.391, 22.305], [7.001, 4.273, 23.785], [1.767, 9.476, 21.821], [7.406, 6.344, 15.836], [5.258, 2.979, 23.41], [9.173, 8.371, 17.654], [1.532, 10.476, 18.222], [5.054, 8.751, 19.81], [8.752, 4.227, 21.827], [7.015, 7.081, 23.836], [1.758, 4.226, 21.825], [0.016, 6.664, 18.23], [0.003, 4.273, 23.781], [3.506, 4.276, 23.782], [6.832, 3.91, 16.497], [5.58, 7.71, 12.277], [7.383, 1.703, 16.593], [2.485, 4.266, 13.154], [9.303, 9.643, 16.273], [7.04, 5.424, 20.305], [3.828, 4.509, 14.885], [6.587, 8.059, 17.043], [9.758, 6.662, 14.32], [9.256, 3.081, 16.942], [10.123, 6.011, 16.303], [9.873, 8.678, 14.934], [6.422, 4.548, 13.761], [7.508, 9.916, 16.019], [8.544, 4.82, 16.505], [4.707, 6.964, 16.197], [10.206, 2.465, 14.77], [4.563, 8.988, 17.818], [4.069, 2.977, 19.629], [3.524, 0.459, 17.498], [1.328, 3.793, 15.144], [5.236, 6.739, 18.936]]}, "structure_after_r2SCAN": {"cell_angstrom": [10.5, 10.5, 29.0], "elements": "O Si O O Si O O O Si O O O Si Si O O Si O O Si Si Si O O O O O O O Si Si O O Si O Si Si O Si O O O O O O O Si O O Si O Si O Si O Si O O O Si O O O Si O O Si Si O O O O O O Hf O O Hf O Hf O Hf O O Hf O O O O O O Hf O O Hf Hf O O Hf O Hf O O O O O O Hf Hf Hf O Hf O Hf Hf O Hf O O O O Hf O O O Hf Hf O O Hf O O O Hf O O Hf O O O Hf O O O O Tb Tb Ti O O Tb Tb O O O O O Ti O Tb O O Tb O O", "tags": "111010011110011110000000011011011100110100001000111110100110100100001011222122221211212122112121111122112111112221121122112212211222121112221221111111111111111111111", "positions_angstrom": [[2.791, 8.211, 12.153], [9.527, 9.456, 11.93], [5.964, 6.184, 9.013], [5.727, 4.44, 7.252], [4.13, 7.373, 11.663], [9.86, 3.636, 5.852], [4.069, 10.345, 7.59], [7.585, 7.675, 10.328], [0.74, 1.363, 11.803], [6.913, 3.89, 9.641], [3.256, 5.644, 8.884], [3.89, 1.062, 5.248], [5.192, 7.603, 6.036], [6.047, 0.864, 10.724], [1.11, 6.154, 12.969], [1.242, 6.809, 10.378], [1.819, 6.232, 9.067], [2.062, 2.992, 5.601], [9.553, 6.292, 6.01], [6.739, 4.906, 8.409], [4.602, 10.347, 6.045], [10.162, 10.208, 6.478], [0.714, 2.523, 7.788], [4.682, 3.587, 5.164], [3.867, 2.398, 7.506], [8.121, 8.85, 12.571], [3.139, 3.12, 11.334], [0.279, 1.008, 5.68], [9.048, 2.497, 9.257], [8.449, 8.614, 9.311], [3.622, 2.554, 5.887], [0.099, 8.267, 12.129], [4.84, 1.141, 11.741], [6.865, 8.491, 11.559], [6.201, 0.14, 6.213], [4.479, 6.776, 8.88], [1.425, 7.359, 11.991], [0.581, 1.346, 10.191], [4.22, 1.172, 8.532], [3.181, 1.023, 9.717], [7.399, 4.626, 5.276], [4.439, 8.884, 5.338], [8.222, 4.952, 7.723], [5.248, 6.187, 5.241], [5.688, 1.268, 9.18], [1.017, 6.368, 7.717], [5.783, 4.693, 5.659], [9.318, 7.638, 8.346], [8.086, 2.374, 14.139], [7.963, 3.815, 13.379], [2.212, 0.727, 12.086], [3.344, 1.567, 11.261], [10.079, 0.371, 12.44], [8.778, 4.847, 6.176], [6.349, 9.802, 10.82], [7.301, 9.563, 6.715], [8.658, 9.953, 5.937], [0.631, 2.766, 12.539], [3.753, 5.864, 11.802], [10.303, 7.266, 7.101], [7.384, 1.651, 11.073], [10.142, 0.188, 8.032], [4.367, 7.405, 7.406], [8.013, 2.996, 10.44], [7.586, 9.566, 8.318], [0.325, 8.695, 6.447], [10.347, 1.604, 8.799], [0.586, 2.57, 6.172], [8.476, 3.796, 11.77], [6.732, 8.081, 6.313], [9.31, 9.551, 10.312], [4.185, 7.819, 10.045], [9.083, 9.62, 21.511], [5.583, 6.897, 21.71], [2.084, 8.372, 23.096], [7.264, 0.435, 19.973], [3.825, 1.976, 23.52], [0.33, 0.535, 21.99], [5.576, 4.368, 21.513], [0.33, 5.784, 21.996], [8.952, 5.641, 17.997], [5.586, 8.371, 23.1], [3.688, 5.531, 19.847], [7.193, 3.229, 19.038], [7.331, 0.533, 21.997], [2.112, 5.411, 17.676], [7.329, 1.973, 23.525], [7.315, 8.598, 18.962], [0.333, 9.667, 23.463], [2.081, 6.897, 21.708], [5.842, 1.308, 17.532], [5.785, 1.77, 19.415], [2.08, 1.648, 21.704], [9.189, 4.61, 14.197], [9.077, 3.12, 23.101], [1.828, 9.217, 19.388], [4.242, 0.303, 19.706], [9.033, 0.639, 17.956], [5.802, 5.356, 15.302], [3.533, 8.119, 19.605], [2.078, 3.119, 23.097], [7.336, 9.667, 23.473], [2.154, 2.732, 17.849], [4.681, 4.886, 17.238], [3.833, 7.227, 23.52], [10.585, 0.919, 15.987], [3.754, 2.056, 15.666], [5.558, 4.88, 19.234], [0.403, 1.533, 18.08], [3.785, 6.92, 17.667], [0.33, 1.972, 23.521], [3.831, 5.784, 21.995], [9.082, 6.898, 21.709], [3.074, 3.766, 16.217], [2.087, 4.198, 19.341], [9.08, 1.65, 21.707], [8.931, 4.258, 19.45], [0.428, 5.552, 19.742], [3.835, 9.669, 23.471], [0.334, 7.225, 23.524], [10.808, 0.324, 19.866], [8.977, 9.618, 19.312], [5.588, 9.618, 21.515], [5.581, 1.646, 21.711], [10.614, 8.223, 19.536], [9.084, 8.371, 23.097], [7.33, 5.783, 21.998], [10.626, 3.068, 19.4], [1.955, 7.956, 17.646], [3.83, 0.534, 21.994], [7.321, 4.415, 23.474], [2.087, 9.618, 21.51], [7.68, 6.528, 15.464], [5.577, 3.121, 23.099], [9.434, 8.506, 17.389], [1.812, 10.565, 17.918], [5.361, 8.903, 19.518], [9.072, 4.37, 21.516], [7.335, 7.223, 23.525], [2.078, 4.368, 21.514], [0.309, 6.791, 17.95], [0.323, 4.415, 23.47], [3.826, 4.418, 23.471], [7.086, 4.106, 16.258], [5.601, 7.787, 12.27], [7.623, 1.851, 16.427], [2.576, 4.382, 12.999], [9.566, 9.819, 16.057], [7.365, 5.542, 19.995], [4.04, 4.701, 14.632], [6.871, 8.207, 16.786], [9.668, 6.874, 14.13], [9.494, 3.257, 16.772], [10.345, 6.165, 16.025], [10.11, 8.886, 14.682], [6.623, 4.67, 13.521], [7.774, 10.085, 15.796], [8.802, 4.955, 16.281], [4.974, 7.116, 15.95], [10.396, 2.607, 14.619], [4.899, 9.15, 17.544], [4.34, 3.149, 19.371], [3.789, 0.575, 17.156], [1.565, 3.872, 14.973], [5.565, 6.881, 18.63]]}, "notes_on_the_results": {"known_limit": "Where our DFT code holds a lanthanide's 4f shell in the core, it uses pslibrary's PAW files with an added f projector. That projector was set by agreement with VASP, so a repeat in VASP isn't wholly independent. "}, "run_times": ["melt and quench of 2 cells with the learned potential PET-MAD, 64 runs (165 atoms): 2,053 to 5,616 s each on 4 vCPUs (AMD EPYC, Intel Xeon).", "r²SCAN relaxation in our DFT code, 128 runs (165 atoms): 130 to 933 s each on 16 vCPUs (AMD EPYC, Intel Xeon).", "HSE06 single point in our DFT code, 4 runs (165 atoms): 661 to 766 s each on 16 vCPUs (AMD EPYC)."]}